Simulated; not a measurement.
{"formula": "Y3Fe2Si4", "space_group": "C2/m", "property": "magnetic moments under pressure", "method": {"name": "r²SCAN, from cells of slightly less and more volume with the shape and atoms relaxed, at 0 K", "program": "dft", "known_error": "In our tests of r²SCAN on three strongly magnetic metals, the net moment's fall with pressure was within 12% of the measured one in two of them, but three times too small in YFe₂, and in 29 crystals whose d ln m/d ln V was 1 or more, another meta-GGA found no magnetic order in half, and typically differed by a factor of two in the rest."}, "notes": ["The remaining notes are on the crystal's structure and ground state.", "r²SCAN puts the magnetic metals Cr, Fe and Co too low in energy beside many of their compounds, so one that has been made can seem unstable, most of all where that element is among its competing phases.", "r²SCAN can give a metal moments that are too large, or that the real one lacks, and can choose the wrong order."], "caution": "The crystal's structure or ground state is in some doubt; see the notes after the results.", "structure": {"cell": {"a": 10.547, "b": 4.089, "c": 7.991, "beta": 107.6}, "sites": [["Y", "2a", 0, 0, 0], ["Y", "4i", 0.3783, 0, 0.3079], ["Fe", "4i", 0.3159, 0, 0.6491], ["Si", "4i", 0.1055, 0, 0.4095], ["Si", "4i", 0.2809, 0, 0.9252]], "relaxed_in": "r²SCAN", "starting_structure": "a calculated one from the Alexandria database"}, "values": {"log_moment_slope_with_log_volume": 1.46, "hydrostatic_bulk_modulus_GPa": 97.5}, "ground_state": {"method": "r²SCAN", "program": "dft", "energy_above_hull_meV_per_atom": 66, "magnetic_order": "antiferromagnetic"}, "notes_on_the_results": {"notes": ["With 2% less and more volume (steps of 0.02 in ln V), and the shape and atoms relaxed, in the same magnetic order, the pressure changes by +2.03 and −1.87 GPa, which is a bulk modulus of 97.5 GPa. Each 1% of volume changes a by 0.41%, b by 0.27% and c by 0.34%, and the angles too.", "The integral of the spin density's size, which is 0.61 μB per atom, changes by −3.02% when squeezed and by +2.82% when stretched, so d ln m/d ln V is 1.46.", "The remaining notes are on the crystal's structure and ground state.", "In its magnetic order, a distortion shifts atoms by up to 0.03 Å, which is averaged out in the structure that is given."]}, "run_times": {"this_property": ["r²SCAN relaxation in a fixed cell, 11 runs (18 atoms, 315 k-points, spin-polarised): from 87 s (2 steps) to 5.5 min (5 steps) on 16 vCPUs, summing to 34 min."]}}